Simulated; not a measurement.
{"formula": "BeS", "space_group": "F-43m", "property": "vacancy", "of": {"defect": "Be vacancy", "charge": 0}, "method": {"name": "r²SCAN supercell, relaxed in a fixed cell", "program": "dft", "known_error": "In 25 pure metals the vacancy's energy was 0.3 eV from the measured one on average and up to 1.1 eV off, and five vacancies other than O's in compounds with a gap were 0.2 to 1.1 eV too low; no alloy or metallic compound was checked, and of magnetic compounds only two oxides, whose O vacancies were 0.3 and 0.9 eV too high."}, "notes": ["It is in a supercell of 60 atoms that repeats every 10.3 Å.", "In the compound the chemical potential of Be is at most its element's, and wherever it is lower, the vacancy costs less by as much.", "A hybrid might put the form with bonded anions lowest, since a functional without exact exchange favours holes that are spread out. HSE with 34.5% exact exchange and spin–orbit coupling puts the Te–Te pair of CdTe's Cd vacancy 0.52 eV under the tetrahedral form (Kavanagh et al., arXiv:2103.00984).", "Only the neutral defect was calculated, though in a crystal with a gap a charged one may cost less.", "The remaining notes are on the crystal's structure and ground state.", "The gap in r²SCAN is typically 20 to 30% too narrow, by our tests."], "values": {"formation_energy_with_its_atom_put_in_its_element_eV": 5.24, "the_same_with_no_atom_moved_eV": 5.33, "element_as": "hcp Be (space group P6_3/mmc)", "change_of_net_moment_muB": 2.0}, "structure": {"cell": {"a": 4.869}, "sites": [["Be", "4a", 0, 0, 0], ["S", "4c", 0.25, 0.25, 0.25]], "relaxed_in": "r²SCAN", "starting_structure": "a measured one from the Crystallography Open Database"}, "ground_state": {"method": "r²SCAN", "program": "dft", "energy_above_hull_meV_per_atom": 0, "magnetic_order": "none"}, "notes_on_the_results": {"notes": ["Relaxing moves the nearest atoms: 4 S by 0.07 Å outwards.", "The crystal's gap in r²SCAN is 3.59 eV, and the vacancy leaves 2.0 empty states in it, about 0.4 eV above the valence band (from 0.0 to 0.5 eV in this cell). Its filled levels lie up to about 0.1 eV above the valence band.", "A learned potential (PET-OMat) gave DFT its first guess, and found no other low minimum by pushing the atoms around this vacancy. A further starting structure for DFT had a new bond between two of the vacancy's anions. That gave no clearly lower form. Also relaxed: the same site from a starting structure with bonded anions, 0.47 eV higher (its largest move is S's 0.67 Å, its shortest new contact is S–S at 2.15 Å and its highest filled level lies about 0.5 eV above the valence band)."]}, "run_times": {"this_property": ["The learned potential PET-OMat, relaxations of a supercell with a vacancy (59 atoms, 1 defect position): 19 s on 16 vCPUs (Intel Xeon).", "r²SCAN relaxation in a fixed cell, 4 runs (8 k-points): from 16 s (59 atoms, 4 steps) to 33 s (59 atoms, spin-polarised, 4 steps) on 16 vCPUs (AMD EPYC), summing to 83 s.", "r²SCAN single point, 8 runs (59 atoms, spin-polarised): from 18 s (8 k-points) to 52 s (3×3×3 k-mesh) on 16 vCPUs (AMD EPYC), summing to 3.5 min.", "r²SCAN single point, 2 runs (2 atoms): 4 s (240 k-points) and 6 s (810 k-points) on 4 vCPUs (AMD EPYC).", "Together these used 84 vCPU-minutes.", "Its runs, timed or not, include those on the perfect crystal, but not any shared ones behind its element's energy."]}}